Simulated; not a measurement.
{"formula": "Ba2Rh5Sn4", "space_group": "Fmmm", "property": "Mössbauer parameters", "of": {"nucleus": "119Sn"}, "method": {"name": "r²SCAN", "program": "dft", "known_error": "In our tests its isomer shifts missed 27 measured ones by 0.12 mm/s on average, and its splittings were typically a quarter off, and too large for tin(II)."}, "notes": ["The parameters are for atoms at rest. Velocities are for the γ ray of 23.87 keV. The splitting has the sign of eQVzz, for the excited level's tabulated quadrupole moment Q of −132 mb (Stone, IAEA, INDC(NDS)-0833, 2021).", "The isomer shift is against CaSnO₃ or SnO₂, from the density at the nucleus by a straight line that is fitted to the measured shifts of 27 sites. How well it ranks similar crystals hasn't been tested.", "Spin–orbit coupling is left out, which can move the gradients at and beside Sn. In our tests it moved some heavy elements' by next to nothing, and Bi's in Bi₂Se₃ by over half."], "values": {"sites": {"Sn": {"isomer_shift_mm_per_s": 1.8, "quadrupole_splitting_mm_per_s": 1.42, "Vzz_1e21_V_per_m2": -16.4, "asymmetry": 0.52, "Vzz_axis": "at 37° to its shortest bond (to Rh)"}}}, "structure": {"cell": {"a": 6.123, "b": 10.71, "c": 15.429}, "sites": [["Ba", "8i", 0, 0, 0.3734], ["Rh", "4a", 0, 0, 0], ["Rh", "8e", 0.25, 0.25, 0], ["Rh", "8f", 0.25, 0.25, 0.25], ["Sn", "16m", 0, 0.1636, 0.1276]], "relaxed_in": "r²SCAN", "starting_structure": "a calculated one from the Alexandria database"}, "ground_state": {"method": "r²SCAN", "program": "dft", "energy_above_hull_meV_per_atom": 22, "magnetic_order": "none"}, "notes_on_the_results": {"notes": ["By Löwdin's projections, Sn's valence shell holds 1.34 s and 2.64 p electrons, of which the p orbital along the axis of Vzz holds 0.96 electrons, and the two across it 0.84 each on average. These counts move charge from anions to cations, so they compare only between sites with like neighbours, and to about 0.03 electron. In our tests an imbalance of under 0.2 electron followed the gradient poorly. In a few test crystals an s electron was worth about +3.6 mm/s of shift, and a p electron −0.4."]}, "run_times": {"this_property": ["r²SCAN single point with electric field gradients, 2 runs (11 atoms): 15 s (8×8×8 k-mesh) and 20 s (864 k-points) on 16 vCPUs (AMD EPYC).", "r²SCAN single point (11 atoms, 8×8×8 k-mesh): 21 s on 16 vCPUs (AMD EPYC).", "Together these used 15 vCPU-minutes."]}}